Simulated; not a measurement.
{"formula": "Rb2ZrF6", "space_group": "P-3m1", "property": "the electronic and static permittivities, Born charges and optical vibrations at Γ", "method": {"name": "the dielectric response, starting from the crystal as relaxed in revPBE", "program": "our DFT code", "run_in": "revPBE", "as_run": ["Our DFT code calculated the response to a field and the vibrations at Γ by perturbation theory in revPBE, for the relaxed crystal."], "by_quantity": ["birefringence: revPBE, of the electrons alone, at long wavelengths; in size", "refractive index: revPBE, of the electrons alone, at long wavelengths"], "in_general": "Perturbation theory gives the electronic permittivity and, except in most magnets, the Born charges. Where it can't take the ground state's functional, another stands in. Harmonic vibrations give the ions' part. Against measurements, r²SCAN's electronic permittivity was typically 5% off (HSE06's 2%), at worst 31% high or 66% low, and the top frequency 3%. Across 120 crystals, r²SCAN's static permittivity was typically 4% off below 20, and 21% above. Our DFT code gives the electrons' response and force constants. A repeat uses VASP. Our own scripts take slopes where runs give only forces or Berry phases, impose symmetry and sum rules, find the modes, and apply Gonze and Lee's formulas."}, "notes": ["Our DFT code calculated the response to a field and the vibrations at Γ by perturbation theory in revPBE, for the relaxed crystal."], "caution": "Some of these results are doubtful; see the notes after them.", "structure": {"cell": {"a": 6.426, "c": 5.175}, "sites": [["Rb", "2d", "1/3", "2/3", 0.3174], ["Zr", "1a", 0, 0, 0], ["F", "6i", 0.1525, 0.8475, 0.7815]], "relaxed_in": "revPBE", "starting_structure": "a measured one from the Crystallography Open Database"}, "values": {"electronic_permittivity": 2.02, "static_permittivity": null, "refractive_index": 1.423, "birefringence": 0.014, "lowest_optical_vibration_at_Γ_in_cm⁻¹": -37, "highest_vibration_at_Γ_without_the_longitudinal_shift_in_cm⁻¹": 539, "highest_vibration_at_Γ_with_the_longitudinal_shift_in_cm⁻¹": 539}, "notes_on_the_results": {"notes": ["Electronic permittivity ε∞, with the ions held: 2.04 in the plane of a and b and 2.00 along c, with a mean of 2.02. Well below the gap and above the vibrations, the mean gives a refractive index of 1.423, and the birefringence is 0.014, with the lower index for a field along c.", "Born charges in e, as means over directions: Rb +1.25, Zr +4.15, F −1.11 (principal values −1.83, −0.78 and −0.72).", "The static permittivity is too unsure to count as a result. A vibration at Γ is imaginary, at 37i cm⁻¹, so in revPBE the crystal would distort, unless zero-point motion or heat holds it. The ions' response holds only at a minimum. Moving the atoms along the vibration at 37i cm⁻¹ would lower the space group to P-3. As calculated, the static permittivity would be 14.5 in the plane of a and b and 20.4 along c, with a mean of 16.4.", "Optical vibrations at Γ, without the longitudinal shift, in cm⁻¹: 37i, 36*, 43, 49* (×2), 50 (×2), 62 (×2), 126, 127* (×2), 179*, 210* (×2), 222 (×2), 236, 423 (×2), 452*, 458* (×2), 539. Those marked * are infrared-active. The lowest one's kinetic energy is 100% F, and the highest one's 100% F. With the field that a long polar wave brings, the polar vibrations reach 535 cm⁻¹ at most, so the highest frequency is still the 539 of one that isn't polar."], "on_the_method": {"caveats": ["The static permittivity is too unsure to count as a result. A vibration at Γ is imaginary, at 37i cm⁻¹, so in revPBE the crystal would distort, unless zero-point motion or heat holds it."]}}, "run_times": {"this_calculation": ["Our DFT code, revPBE DFPT Γ-point phonons, permittivity and Born charges with their ground state (9 atoms, 60 k-points): 92 s on 4 vCPUs (Intel Xeon)."]}}